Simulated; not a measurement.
{"subject": "Diffusion of one Au adatom on Cu(110)", "series": ["Adatoms on Cu(110), in which the adatom changes", "Au adatoms on metals' fcc (110) faces, in which the substrate's metal changes"], "substrate": "The cell has Cu₈₄ and one adatom, in 10.07 × 10.68 Å at 90°, and is 23.1 Å high. It was cut from the fcc crystal (a = 3.561 Å in r²SCAN+rVV10), with close-packed rows along x, and its lowest 36 atoms are held. The clean slab was relaxed in each semilocal method, also from one random shake, which found nothing lower by over 0.02 eV. No other reconstruction was tried, whatever the real face does.", "method": {"r²SCAN+rVV10": "Plane-wave PAW in the DFT code, with a cutoff of 450 eV (the middle of a smooth one), 3 × 3 k-points centred on Γ, Gaussian smearing of 0.15 eV extrapolated to zero, and a dipole correction. Sites and saddles were run without spin, unless a test of each found a lower magnetic state. Each site and saddle is converged to 0.03 eV/Å on DFT's own forces, and each saddle's DFT curvature along its path is negative or nearly zero, unless a doubt says otherwise. Forces had an SCF tolerance of 1e-6 eV an atom, which is looser than the default. Each energy had the default, and the program's search for lower electronic states.", "PBEsol": "Converged in the same way at its own lattice constant (+0.1%), with a cutoff of 420 eV. Its points began at r²SCAN+rVV10's, and it had no search of its own for other sites or paths.", "RPBE": "Converged in the same way at its own lattice constant (+3.2%), with a cutoff of 420 eV. Its points began at r²SCAN+rVV10's, and it had no search of its own for other sites or paths.", "search": "The learned potential PET-MAD-S v1.6.0 and then PET-OMAD-S v1.0.0, corrected to this case's 18 r²SCAN+rVV10 points, proposed the structures. From 7 unlike places it found 1 site and traced 2 paths between sites, and 2 exchanges with one surface atom, of which DFT followed the lowest if it came within about 0.6 eV of the hops. Every energy here is DFT's, but which sites a saddle joins, and the stability of each point in other directions, rest on that corrected potential.", "left_out": "The energies have no zero-point or thermal part, and no spin–orbit coupling. The cell is neutral, and the surface has no defects but those named."}, "known_errors": ["Against 87 measured barriers on flat faces, mostly of metals, r²SCAN+rVV10's median error is 26% (0.08 eV), more often too high than too low, which misses our mark of 20%. Between cases that share an adatom or a substrate and differ by over 0.1 eV, it has the right order in 169 of 186 pairs, with a mean error of 47% of the mean difference. The measurements have errors too, and those of different laboratories sometimes differ severalfold. On the 67 that all three have, the median errors are 25% in r²SCAN+rVV10, 26% in PBEsol and 19% in RPBE.", "Against 26 measured adsorption energies of metal atoms, nearly all on metals, r²SCAN+rVV10's median error is 26% (0.53 eV; always guessing the measured median gives 15%), and it binds too strongly in 21. That misses our mark of 10%.", "A harder search from other starts, begun on another potential, was made for 24 random cases of this sort. It changed none of 31 barriers by over 0.03 eV, and 2 more had a value in only one of the searches. Rearranged structures are only met by chance, and it met one over 0.1 eV below the usual search's lowest in 1 of those cases. In one its lowest site was 1.6 eV (20%) higher.", "In 15 random cases on flat metals, two more layers with a finer k-mesh and more vacuum changed barriers by a mean of 0.01 eV (2% of their mean size) and at most 0.03 eV, and adsorption energies by a mean of 0.04 eV (1% or less of their mean size) and at most 0.14 eV. In 1 case the larger cell gave no barrier. In one more the two cells' lowest sites were unlike structures, 2.8 eV apart.", "In 11 random cases on flat metals, a wider cell changed barriers by a mean of 0.01 eV (3% of their mean size) and at most 0.07 eV, and adsorption energies by a mean of 0.04 eV (1% of their mean size) and at most 0.11 eV. In one more the two cells' lowest sites were unlike structures, 1.1 eV apart."], "meanings": "An adsorption energy is from the clean slab and the free atom, and is negative where the atom binds. A barrier for hopping is the highest saddle on the lowest route that was found from the adatom's lowest site to a copy of it, less that site's energy. A structure counts as rearranged, and not as a site, if an atom of the slab has left its place, or if the adatom lies over 2 Å below where it would touch the slab from above (by covalent radii). In an exchange the adatom takes a surface atom's place, and that atom becomes the adatom. Its barrier also counts from the lowest site.", "energies_eV": {"barrier for hopping, in the easiest direction": {"r²SCAN+rVV10": 0.41, "PBEsol": 0.417, "RPBE": 0.339}, "barrier for hopping, in any other direction": {"r²SCAN+rVV10": 1.158, "PBEsol": 1.185, "RPBE": 0.785}, "barrier for exchange with a surface atom": {"r²SCAN+rVV10": 0.359, "PBEsol": 0.373, "RPBE": 0.334}, "adsorption energy": {"r²SCAN+rVV10": -4.029, "PBEsol": -3.921, "RPBE": -2.838}}, "agreement_between_methods": ["The barrier for hopping spans 0.078 eV among these 3 methods, or 20% of their mean size.", "The adsorption energy spans 1.191 eV among these 3 methods, or 33% of their mean size.", "Of the easiest hop and exchange, exchange is lower in r²SCAN+rVV10 and PBEsol, while the two lie within 0.02 eV in RPBE.", "They agree on the sign of each energy that more than one of them gives."], "rates_per_second": {"about": "At 25, 100, 250 and 400 °C, for crossing one copy of that saddle from the site that its barrier counts from, by transition-state theory with no tunnelling or recrossing. Every method takes r²SCAN+rVV10's prefactors, which treat the adatom alone, on a held slab, as a quantum harmonic oscillator. The prefactors haven't been checked against measurements, and an error of 0.1 eV in a barrier changes a rate 49-fold at 25 °C and 5.6-fold at 400 °C.", "hopping, in the easiest direction": {"prefactor": "1.5e12, 1.5e12, 1.5e12, 1.5e12 (from vibrations of 1.8, 2.7 and 3.2 THz at the site, and 3.0 and 3.3 THz across the saddle)", "r²SCAN+rVV10": "1.8e5, 4.3e6, 1.7e8, 1.3e9", "PBEsol": "1.3e5, 3.5e6, 1.4e8, 1.1e9", "RPBE": "2.8e6, 3.9e7, 8.1e8, 4.3e9", "fastest_over_slowest": "21, 11, 5.6, 3.8"}, "hopping, in any other direction": {"prefactor": "2.2e12, 2.2e12, 2.2e12, 2.2e12 (from vibrations of 1.8, 2.7 and 3.2 THz at the site, and 2.0 and 3.5 THz across the saddle)", "r²SCAN+rVV10": "5.9e-8, 5.1e-4, 1.5e1, 4.7e3", "PBEsol": "2.1e-8, 2.2e-4, 8.5e0, 3.0e3", "RPBE": "1.2e-1, 5.5e1, 6.0e4, 2.9e6", "fastest_over_slowest": "5.8e6, 2.5e5, 7.1e3, 9.9e2"}, "exchange with a surface atom": {"prefactor": "1.5e12, 1.5e12, 1.5e12, 1.5e12 (assumed to be that for hopping in the easiest direction, so these rates may be tenfold off or more)", "r²SCAN+rVV10": "1.3e6, 2.1e7, 5.2e8, 3.1e9", "PBEsol": "7.4e5, 1.4e7, 3.8e8, 2.4e9", "RPBE": "3.4e6, 4.6e7, 9.0e8, 4.7e9", "fastest_over_slowest": "4.6, 3.4, 2.4, 2"}}, "routes_in_r²SCAN+rVV10": {"barrier for hopping, in the easiest direction": "The route runs along the close-packed rows. On the corrected potential the route has 1 move, of 2.5 Å, and advances by (-2.5, 0.0) Å.", "barrier for hopping, in any other direction": "The route runs across the close-packed rows. On the corrected potential the route has 1 move, of 3.6 Å, and advances by (0.0, 3.6) Å.", "barrier for exchange with a surface atom": "On the corrected potential the Cu atom that is pushed out ends 4.5 Å from where the adatom was, across the close-packed rows."}, "sites_and_saddles_in_r²SCAN+rVV10": {"lowest site": {"place": "a hollow of the trough", "nearest_neighbours_A": "1 Cu at 2.53, 3 Cu at 2.57, 1 Cu at 2.58", "height_over_the_clean_slab's_outermost_atom_A": 1.33, "most_displaced_atom_of_the_slab": "Cu, by 0.06 Å", "adatom's_Bader_charge_e": -0.42, "adatom's_Hirshfeld_moment_muB": 0.0, "change_in_the_work_function_eV": 0.03, "atoms_around_the_adatom_A": "Au 0.00 0.00 0.00; Cu 0.00 0.00 -2.53; Cu 1.28 -1.83 -1.29; Cu 1.28 1.83 -1.29; Cu -1.28 1.83 -1.29; Cu -1.28 -1.83 -1.29; Cu 2.53 0.00 -2.46; Cu -2.53 0.00 -2.47"}, "saddle of the hop in the easiest direction": {"energy_over_the_lowest_site_eV": 0.41, "place": "a long bridge, in the trough", "nearest_neighbours_A": "2 Cu at 2.43, 2 Cu at 2.70", "height_over_the_clean_slab's_outermost_atom_A": 1.32, "most_displaced_atom_of_the_slab": "Cu, by 0.26 Å", "adatom's_Bader_charge_e": -0.39, "adatom's_Hirshfeld_moment_muB": 0.0, "change_in_the_work_function_eV": 0.01, "adatom's_rough_share_of_the_motion_along_the_path": 0.91, "atoms_around_the_adatom_A": "Au 0.00 0.00 0.00; Cu 0.00 2.04 -1.33; Cu 0.00 -2.04 -1.33; Cu -1.24 0.00 -2.40; Cu 1.24 0.00 -2.40; Cu -2.50 1.81 -1.29; Cu -2.50 -1.81 -1.29; Cu 2.50 -1.81 -1.29; Cu 2.50 1.81 -1.29; Cu 0.00 -1.79 -3.76; Cu 0.00 1.79 -3.76"}, "saddle of the hop in another direction": {"energy_over_the_lowest_site_eV": 1.158, "place": "a short bridge, on a row", "nearest_neighbours_A": "2 Cu at 2.44", "height_over_the_clean_slab's_outermost_atom_A": 2.12, "most_displaced_atom_of_the_slab": "Cu, by 0.06 Å", "adatom's_Bader_charge_e": -0.39, "adatom's_Hirshfeld_moment_muB": 0.0, "change_in_the_work_function_eV": 0.18, "adatom's_rough_share_of_the_motion_along_the_path": 0.98, "atoms_around_the_adatom_A": "Au 0.00 0.00 0.00; Cu -1.30 0.00 -2.07; Cu 1.30 0.00 -2.07; Cu 0.00 1.78 -3.26; Cu 0.00 -1.78 -3.26; Cu 1.26 3.55 -2.12; Cu -1.26 3.55 -2.12; Cu 1.26 -3.56 -2.12; Cu -1.26 -3.56 -2.12; Cu -3.79 0.00 -2.12; Cu 3.79 0.00 -2.12"}, "saddle of the exchange": {"energy_over_the_lowest_site_eV": 0.359, "nearest_neighbours_A": "1 Cu at 2.48, 1 Cu at 2.49, 1 Cu at 2.52, 1 Cu at 2.62, 1 Cu at 2.77", "height_over_the_clean_slab's_outermost_atom_A": 1.06, "most_displaced_atom_of_the_slab": "Cu, by 1.04 Å, with its neighbours 1 Cu at 2.35, 1 Cu at 2.37, 1 Au at 2.49, 1 Cu at 2.59, 1 Cu at 2.62, 1 Cu at 2.67 Å", "adatom's_Bader_charge_e": -0.46, "adatom's_Hirshfeld_moment_muB": 0.0, "change_in_the_work_function_eV": 0.06, "adatom's_rough_share_of_the_motion_along_the_path": 0.5, "atoms_around_the_adatom_A": "Au 0.00 0.00 0.00; Cu 0.77 0.34 -2.33; Cu -0.56 -2.36 -0.55; Cu -0.56 2.23 -1.04; Cu 1.91 -1.48 -1.02; Cu -1.74 0.31 -2.13; Cu 1.95 2.06 -1.02; Cu -2.96 -1.52 -1.02; Cu -0.52 -1.48 -3.47; Cu -3.05 2.12 -1.05; Cu 3.27 0.30 -2.20; Cu 0.77 -3.27 -2.28; Cu -0.52 2.12 -3.50"}, "end of the exchange": {"nearest_neighbours_A": "1 Cu at 2.55, 1 Cu at 2.57, 1 Cu at 2.58, 2 Cu at 2.60, 1 Cu at 2.63, 1 Cu at 2.69, 1 Cu at 2.70", "height_over_the_clean_slab's_outermost_atom_A": 0.26, "most_displaced_atom_of_the_slab": "Cu, by 2.60 Å, with its neighbours 1 Cu at 2.35, 1 Cu at 2.38, 1 Cu at 2.46, 1 Cu at 2.48, 1 Au at 2.55 Å", "place": "in the place of the atom that it pushed out", "adatom's_Bader_charge_e": -0.49, "adatom's_Hirshfeld_moment_muB": 0.0, "change_in_the_work_function_eV": -0.03, "atoms_around_the_adatom_A": "Au 0.00 0.00 0.00; Cu 1.45 -1.90 0.88; Cu -2.56 -0.04 -0.23; Cu -1.27 1.75 -1.41; Cu 1.30 1.75 -1.41; Cu 2.59 -0.02 -0.21; Cu -1.26 -1.85 -1.38; Cu 1.29 -1.85 -1.47; Cu 0.01 -0.05 -2.70; Cu 0.02 3.50 -0.25; Cu 0.05 -3.64 -0.21; Cu -2.51 -0.06 -2.69; Cu 2.55 -0.05 -2.69"}}, "clean_surface": {"work_function_eV": {"r²SCAN+rVV10": 4.44, "PBEsol": 4.48, "RPBE": 4.18}, "top_layer's_d_band_centre_from_the_Fermi_level_eV": {"r²SCAN+rVV10": {"Cu": -2.43}}}, "free_atom": {"moment_muB": {"r²SCAN+rVV10": 1.0, "PBEsol": 1.0, "RPBE": 1.0}}, "run_times": ["r²SCAN+rVV10 relaxation of a bulk metal in the DFT code (1 atoms): 8 s on 8 vCPUs (AMD EPYC).", "r²SCAN+rVV10 relaxation of a clean slab (84 atoms): 425 s on 16 vCPUs (AMD EPYC).", "search for sites and paths on the learned potential PET-MAD-S v1.6.0 (85 atoms): 222 s on 8 vCPUs (AMD EPYC).", "r²SCAN+rVV10 single points that steer the search in the DFT code, 2 runs (85 atoms): 210 to 315 s each on 16 vCPUs (Intel Xeon, Intel Xeon 6975P-C).", "search for sites and paths on the learned potential PET-OMAD-S v1.0.0, corrected to the DFT points so far, 5 runs (85 atoms): 121 to 237 s each on 8 vCPUs (AMD EPYC).", "r²SCAN+rVV10 points that settle a minimum, and its search for lower states, in the DFT code, 2 runs (85 atoms): 470 to 883 s each on 16 vCPUs (AMD EPYC, Intel Xeon).", "r²SCAN+rVV10 points that settle a saddle, and its search for lower states, in the DFT code, 4 runs (85 atoms): 547 to 1,768 s each on 16 vCPUs (AMD EPYC, Intel Xeon).", "r²SCAN+rVV10 single point of a clean slab, with the search for lower states, in the DFT code (84 atoms): 434 s on 16 vCPUs (AMD EPYC).", "r²SCAN+rVV10 states of a free atom in the DFT code (1 atoms): 21 s on 8 vCPUs (AMD EPYC).", "r²SCAN+rVV10 single points for the adatom's vibrations in the DFT code, 3 runs (85 atoms): 386 to 446 s each on 16 vCPUs (AMD EPYC 9755).", "PBEsol relaxation of a bulk metal in the DFT code (1 atoms): 7 s on 8 vCPUs (AMD EPYC).", "PBEsol relaxation of a clean slab, 2 runs (84 atoms): 30 to 245 s each on 16 vCPUs (AMD EPYC).", "PBEsol single point of a clean slab, with the search for lower states, in the DFT code (84 atoms): 241 s on 16 vCPUs (AMD EPYC).", "PBEsol states of a free atom in the DFT code (1 atoms): 10 s on 8 vCPUs (AMD EPYC).", "PBEsol points that settle a minimum, and its search for lower states, in the DFT code (85 atoms): 336 s on 16 vCPUs (AMD EPYC).", "PBEsol points that settle a saddle, and its search for lower states, in the DFT code, 3 runs (85 atoms): 369 to 626 s each on 16 vCPUs (AMD EPYC, Intel Xeon).", "RPBE relaxation of a bulk metal in the DFT code (1 atoms): 6 s on 8 vCPUs (AMD EPYC).", "RPBE relaxation of a clean slab, 2 runs (84 atoms): 29 to 254 s each on 16 vCPUs (AMD EPYC).", "RPBE single point of a clean slab, with the search for lower states, in the DFT code (84 atoms): 245 s on 16 vCPUs (AMD EPYC).", "RPBE states of a free atom in the DFT code (1 atoms): 9 s on 8 vCPUs (AMD EPYC).", "RPBE points that settle a minimum, and its search for lower states, in the DFT code (85 atoms): 385 s on 16 vCPUs (AMD EPYC).", "RPBE points that settle a saddle, and its search for lower states, in the DFT code, 3 runs (85 atoms): 282 to 761 s each on 16 vCPUs (AMD EPYC, Intel Xeon).", "PBEsol points that settle a saddle, and its search for lower states, in the DFT code (85 atoms): 29 s on one H100.", "RPBE points that settle a saddle, and its search for lower states, in the DFT code (85 atoms): 37 s on one H100."]}